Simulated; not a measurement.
{"formula": "Sr2Ir3AgGa4", "space_group": "P-4m2", "property": "relaxed structure and formation energy", "method": {"name": "r²SCAN", "program": "our DFT code", "known_error": "On alloys and other crystals with few anions or none in our tests, it missed measured formation enthalpies by 0.05 eV per atom and volumes by 1.5% on average. Its competing phases and elements may have used any of our builds. Put on one zero, their energies agreed within 0.13 meV per atom in nine of ten, but about one magnetic run in fifty ended in another state."}, "notes": ["A learned potential took the relaxation's first steps, and DFT finished it. No distortion of lower symmetry was looked for, except any that an order of spins or orbitals brings, so the crystal may be unstable against one.", "The values with spin–orbit coupling rest on a further run, with no atom moved. All the others leave it out. In our tests on six compounds, our DFT code and VASP differed by 0.01 eV per atom on average in the coupling's effect on the formation energy.", "The hull is built from a list of measured and predicted phases of these elements, in the same method. Most of those were relaxed by a learned potential and then loosely by DFT, which in a few left the potential's cell as it was.", "In our tests the cohesive energies of 22 transition metals missed by 0.4 eV per atom on average, and a compound carries its elements' errors in proportion.", "The states at the Fermi level are averaged over about 0.1 eV.", "A label such as Ir1 counts that element's sites, in the structure's order.", "The formation energy is relative to fcc Sr (ferromagnetic in r²SCAN, unlike the real metal; the moments lower that metal by about 8 meV per Sr atom), fcc Ir, fcc Ag and α-Ga.", "Our list of phases has no other structure of this formula, so none was compared."], "values": {"formation_energy_eV_per_atom": -0.542, "energy_above_hull_meV_per_atom": 58, "cohesive_energy_eV_per_atom": 4.46, "band_gap_eV": 0.0, "states_at_fermi_level_per_eV_per_atom": 0.44, "unenhanced_sommerfeld_coefficient_mJ_per_K2_per_mol_of_atoms": 1.04, "density_g_per_cm3": 9.68, "volume_Å3_per_atom": 19.54, "magnetic_order": "none", "formation_energy_with_spin_orbit_eV_per_atom": -0.525, "band_gap_with_spin_orbit_eV": 0.0, "states_at_fermi_level_with_spin_orbit_per_eV_per_atom": 0.45, "dimensions_of_bonding": 3, "is_polar": false, "nearest_neighbours_Å": {"Ir–Ga": 2.5, "Ag–Ga": 2.56, "Sr–Ga": 3.33}, "neighbours": {"Sr": "8 Ga (4 at 3.33 and 4 at 3.35 Å), 6 Ir (4 at 3.33 and 2 at 3.39 Å) and 2 Ag at 3.39 Å", "Ir1": "4 Ga at 2.56 Å, 4 Ag at 3.08 Å and 4 Sr at 3.39 Å [distorted cuboctahedron]", "Ir2": "5 Ga (1 at 2.50 and 4 at 2.54 Å) and 4 Sr at 3.33 Å", "Ag": "4 Ga at 2.56 Å, 4 Ir at 3.08 Å and 4 Sr at 3.39 Å [distorted cuboctahedron]", "Ga1 and Ga2": "4 Ir at 2.54 Å, 4 Ga at 3.08 Å and 4 Sr at 3.35 Å", "Ga3": "3 Ir (1 at 2.50 and 2 at 2.56 Å), 2 Ag at 2.56 Å and 4 Sr at 3.33 Å"}, "lowest_mixture_of_other_formulas": [{"formula": "SrIr2Ga2", "space_group": "Fddd", "share_of_atoms": 0.69, "formation_energy_eV_per_atom": -0.674, "structure_is_by_analogy": true}, {"formula": "SrAg5", "space_group": "P6/mmm", "share_of_atoms": 0.12, "formation_energy_eV_per_atom": -0.181, "structure_is_from": "the Materials Project"}, {"formula": "Sr2Ir3Ga9", "space_group": "C2/c", "share_of_atoms": 0.112, "formation_energy_eV_per_atom": -0.584, "structure_is_from": "Alexandria"}, {"formula": "SrGa2", "space_group": "P6/mmm", "share_of_atoms": 0.078, "formation_energy_eV_per_atom": -0.602, "structure_is_from": "the Materials Project"}], "energy_above_that_mixture_meV_per_atom": 58}, "structure": {"cell": {"a": 4.36, "c": 10.276}, "sites": [["Sr", "2g", 0, 0.5, 0.2523], ["Ir", "1a", 0, 0, 0], ["Ir", "2g", 0, 0.5, 0.626], ["Ag", "1b", 0.5, 0.5, 0], ["Ga", "1c", 0.5, 0.5, 0.5], ["Ga", "1d", 0, 0, 0.5], ["Ga", "2g", 0, 0.5, 0.869]], "relaxed_in": "r²SCAN", "before_relaxation": {"source": "a calculated one from the Alexandria database", "space_group": "P-4m2", "cell": {"a": 4.391, "c": 10.424}, "sites": [["Sr", "2g", 0, 0.5, 0.2524], ["Ir", "1a", 0, 0, 0], ["Ir", "2g", 0, 0.5, 0.6261], ["Ag", "1b", 0.5, 0.5, 0], ["Ga", "1c", 0.5, 0.5, 0.5], ["Ga", "1d", 0, 0, 0.5], ["Ga", "2g", 0, 0.5, 0.8675]]}}, "notes_on_the_results": {"notes": ["No lower state came from starting with parallel or opposed spins."]}, "run_times": {"relaxation_and_ground_state": ["The learned potential PET-MAD, first guess at the structure, which DFT may not use (10 atoms): 11 s on 4 vCPUs (Intel Xeon).", "Our DFT code, r²SCAN single point, 9 runs (10 atoms): from 12 s (196 k-points, light settings) to 33 s (192 k-points, spin-polarised, light settings) on 4 vCPUs (AMD EPYC), summing to 3.6 min.", "Our DFT code, r²SCAN single point, 3 runs (20 atoms, spin-polarised, light settings): from 22 s (98 k-points) to 28 s (96 k-points) on 16 vCPUs (AMD EPYC), summing to 73 s.", "Our DFT code, r²SCAN relaxation (10 atoms, 196 k-points, 5 steps): 35 s on 4 vCPUs (AMD EPYC).", "Our DFT code, r²SCAN single point with band energies (10 atoms, 256 k-points, bands at 115 k-points): 17 s on 16 vCPUs (AMD EPYC).", "Our DFT code, r²SCAN single point with density of states (10 atoms, 147 k-points, 1,176-point k-mesh for the density of states): 14 s on 16 vCPUs (AMD EPYC).", "Our DFT code, r²SCAN+SOC single point with density of states (10 atoms, 147 k-points, 1,176-point k-mesh for the density of states): 51 s on 16 vCPUs (AMD EPYC).", "Together these used 59 vCPU-minutes."]}}